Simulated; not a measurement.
{"formula": "BP4S3Br3", "space_group": "P2_1/m", "property": "band gap under pressure", "method": {"name": "r²SCAN+rVV10, from cells of slightly less and more volume with the shape and atoms relaxed, at 0 K", "program": "dft", "known_error": "In our tests of r²SCAN on nine mostly stiff crystals without moments, the gap's dE/d ln V was on average 1.0 eV from the measured one and its dE/dP 7 meV per GPa, though a soft crystal's error per GPa can be many times that."}, "notes": ["Its molecules, chains or layers are only weakly bound to one another, so the modulus, and any slope per GPa, is rough.", "The remaining notes are on the crystal's structure and ground state.", "In a crystal of molecules, the gap in r²SCAN+rVV10 was typically 35 to 45% narrower than by G₀W₀ in our tests."], "caution": "Some of these results are doubtful; see the notes after them.", "values": {"gap_slope_with_pressure_meV_per_GPa": -80.9, "gap_slope_with_log_volume_eV": 0.99, "least_direct_gap_slope_with_log_volume_eV": 0.91, "hydrostatic_bulk_modulus_GPa": 12.3}, "structure": {"cell": {"a": 6.26, "b": 10.548, "c": 8.838, "beta": 108.37}, "sites": [["B", "2e", 0.1819, 0.25, 0.2813], ["P", "2e", 0.1271, 0.25, 0.8371], ["P", "2e", 0.2481, 0.25, 0.5169], ["P", "4f", 0.4521, 0.1424, 0.8671], ["S", "2e", 0.9634, 0.25, 0.5897], ["S", "4f", 0.4326, 0.0946, 0.6321], ["Br", "2e", 0.4818, 0.25, 0.2418], ["Br", "4f", 0.0095, 0.0914, 0.2015]], "relaxed_in": "r²SCAN+rVV10", "starting_structure": "a calculated one from the Materials Project"}, "ground_state": {"method": "r²SCAN+rVV10", "program": "dft", "energy_above_hull_meV_per_atom": 9, "band_gap_eV": 2.77, "magnetic_order": "none"}, "notes_on_the_results": {"notes": ["With 2% less and more volume (steps of 0.02 in ln V), and the shape and atoms relaxed, the pressure changes by +0.26 and −0.23 GPa, which is a bulk modulus of 12.3 GPa. Each 1% of volume changes a by 0.45%, b by 0.37% and c by 0.20%, and the angles too.", "The r²SCAN+rVV10 gap changes by −20 meV when squeezed and by +19 meV when stretched, so dE/d ln V is 0.99 eV and dE/dP is −80.9 meV per GPa.", "The least direct gap changes by −19 meV when squeezed and by +17 meV when stretched, so its dE/d ln V is 0.91 eV and its dE/dP is −73.9 meV per GPa.", "A slope of under 1 eV in the volume is within the method's error, so even its sign is unsure."]}, "run_times": {"this_property": ["r²SCAN+rVV10 relaxation in a fixed cell, 7 runs (22 atoms, 72 k-points): from 8 s (1 step) to 40 s (4 steps) on 16 vCPUs, summing to 2.5 min.", "r²SCAN+rVV10 single point with band energies, 3 runs (22 atoms, 20 k-points, bands at 31 k-points): 8 to 16 s each on 16 vCPUs, summing to 34 s.", "Together these used 50 vCPU-minutes."]}}